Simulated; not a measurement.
{"formula": "LiSrIrF6", "space_group": "P312", "property": "relaxed structure and formation energy", "method": {"name": "r²SCAN", "program": "our DFT code", "known_error": "On oxides and halides in our tests, it missed measured formation enthalpies by 0.07 eV per atom and volumes by 1% on average. Its competing phases and elements may have used any of our builds. Put on one zero, their energies agreed within 0.13 meV per atom in nine of ten, but about one magnetic run in fifty ended in another state."}, "notes": ["A learned potential took the relaxation's first steps, and DFT finished it. No distortion of lower symmetry was looked for, except any that an order of spins or orbitals brings, so the crystal may be unstable against one.", "The values with spin–orbit coupling rest on a further run, with no atom moved. All the others leave it out. In our tests on six compounds, our DFT code and VASP differed by 0.01 eV per atom on average in the coupling's effect on the formation energy.", "The hull is built from a list of measured and predicted phases of these elements, in the same method. Most of those were relaxed by a learned potential and then loosely by DFT, which in a few left the potential's cell as it was.", "In our tests the cohesive energies of 22 transition metals missed by 0.4 eV per atom on average, and a compound carries its elements' errors in proportion.", "The formation energy is relative to bcc Li, fcc Sr (ferromagnetic in r²SCAN, unlike the real metal; the moments lower that metal by about 8 meV per Sr atom), fcc Ir and F₂ molecules.", "Our list of phases has no other structure of this formula, so none was compared.", "In our tests on compounds of Rh, Ir, Pd, Pt or Au with oxygen or a halogen, the gap in r²SCAN was typically 30 to 50% narrower than HSE06's, which may itself be too wide.", "With spin–orbit coupling a gap in r²SCAN is usually too narrow, so it needn't be nearer the real one than the gap without."], "values": {"formation_energy_eV_per_atom": -2.814, "energy_above_hull_meV_per_atom": 41, "cohesive_energy_eV_per_atom": 4.57, "band_gap_eV": 3.11, "gap_is_direct": false, "least_direct_gap_eV": 3.12, "density_g_per_cm3": 5.26, "volume_Å3_per_atom": 14.06, "magnetic_order": "none", "formation_energy_with_spin_orbit_eV_per_atom": -2.827, "band_gap_with_spin_orbit_eV": 2.75, "least_direct_gap_with_spin_orbit_eV": 2.75, "dimensions_of_bonding": 3, "is_polar": false, "nearest_neighbours_Å": {"Ir–F": 2.01, "Li–F": 2.04, "Sr–F": 2.42}, "neighbours": {"Li": "6 F at 2.04 Å [LiF₆ octahedron, angles 82 to 93°]", "Sr": "6 F at 2.42 Å [SrF₆ octahedron, angles 84 to 96°]", "Ir": "6 F at 2.01 Å [IrF₆ octahedron, angles 83 to 93°]", "F": "1 Ir at 2.01 Å, 1 Li at 2.04 Å and 1 Sr at 2.42 Å"}, "shortest_distances_of_other_pairs_Å": {"Li–Ir": 3.04}, "lowest_mixture_of_other_formulas": [{"formula": "Li2IrF6", "space_group": "P4_2/mnm", "share_of_atoms": 0.5, "formation_energy_eV_per_atom": -2.399, "structure_is_by_analogy": true}, {"formula": "SrF2", "space_group": "Fm-3m", "share_of_atoms": 0.25, "formation_energy_eV_per_atom": -4.24, "structure_is_from": "the Materials Project"}, {"formula": "SrIrF6", "space_group": "P-1", "share_of_atoms": 0.222, "formation_energy_eV_per_atom": -2.683, "structure_is_by_analogy": true}, {"formula": "Ir", "share_of_atoms": 0.028}], "energy_above_that_mixture_meV_per_atom": 41}, "structure": {"cell": {"a": 5.265, "c": 5.269}, "sites": [["Li", "1a", 0, 0, 0], ["Sr", "1d", "1/3", "2/3", 0.5], ["Ir", "1e", "2/3", "1/3", 0], ["F", "6l", 0.3367, 0.0251, 0.79]], "relaxed_in": "r²SCAN", "before_relaxation": {"source": "a calculated one from the Alexandria database", "space_group": "P312", "cell": {"a": 5.367, "c": 5.283}, "sites": [["Li", "1a", 0, 0, 0], ["Sr", "1d", "1/3", "2/3", 0.5], ["Ir", "1e", "2/3", "1/3", 0], ["F", "6l", 0.3398, 0.0269, 0.7879]]}}, "notes_on_the_results": {"notes": ["Through its 6 F, Li shares edges with 3 Ir, and corners with 6 Sr. Through its 6 F, Sr shares corners with 6 Li and 6 Ir. Through its 6 F, Ir shares edges with 3 Li, and corners with 6 Sr.", "No moments survive from a start with parallel spins.", "The band gap is indirect, from M to L. The least direct gap lies at L."]}, "run_times": {"relaxation_and_ground_state": ["The learned potential PET-MAD, first guess at the structure, which DFT may not use (9 atoms): 13 s on 4 vCPUs (AMD EPYC).", "Our DFT code, r²SCAN single point, 3 runs (9 atoms): from 6 s (4×4×4 k-mesh) to 9 s (7×7×7 k-mesh) on 4 vCPUs (Intel Xeon), summing to 24 s.", "Our DFT code, r²SCAN relaxation (9 atoms, 81 k-points, 5 steps): 11 s on 4 vCPUs (Intel Xeon).", "Our DFT code, r²SCAN single point with band energies, 2 runs (9 atoms, 81 k-points): 10 s (bands at 67 k-points) and 10 s (bands at 31 k-points) on 4 vCPUs (Intel Xeon).", "Our DFT code, r²SCAN+SOC single point with band energies (9 atoms, 4×4×4 k-mesh, bands at 9 k-points): 14 s on 4 vCPUs (Intel Xeon).", "Our DFT code, r²SCAN+SOC single point with band energies (9 atoms, 4×4×4 k-mesh, with a search for the band edges over many further k-points): 4 s on 16 vCPUs (Intel Xeon).", "Together these used 6.5 vCPU-minutes."]}}